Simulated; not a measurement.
{"formula": "TaNi8Rh6", "space_group": "P-1", "property": "electric field gradients and quadrupole couplings", "method": {"name": "r²SCAN", "program": "our DFT code", "known_error": "In our tests on 74 crystals, none a known magnet or with a U, 83 quadrupole couplings lay typically 10% from the measured ones, but small ones can be far off, and in four salts with nearly degenerate d orbitals Fe's Mössbauer splittings were mostly 1.6 to 3 times too large."}, "notes": ["The gradients are for atoms at rest. Vzz is the tensor's principal value of largest size. A coupling is the size of eQVzz/h, for the isotope's tabulated quadrupole moment Q (Stone, IAEA, INDC(NDS)-0833, 2021). A site's number counts its element's sites in the structure's order.", "Spin–orbit coupling is left out, which can move the gradients at and beside Ta. In our tests it moved some heavy elements' by next to nothing, and Bi's in Bi₂Se₃ by over half.", "The gradient at Ni1, Ni2, Ni3 and Ni4 is less sure than the known error says. In our repeats of gradients over 0.3 × 10²¹ V/m² that passed our other checks, our DFT code's and VASP's sizes differed by over a quarter at 17 of 48 sites of Ni and 12 of 44 of Ir, against 4% of all others.", "The gradients are those of the magnetic state, whose order, uneven filling of the orbitals or slight distortion can give a site a gradient or an asymmetry that the structure's symmetry forbids. Where it makes a site's atoms differ, the largest is given. An NQR line leaves out the hyperfine field of that order, which would split it.", "The remaining notes are on the crystal's structure and ground state.", "r²SCAN can give a metal moments that are too large, or that the real one lacks, and can choose the wrong order."], "caution": "Some of these results are doubtful; see the notes after them.", "values": {"sites": {"Ta": {"Vzz_1e21_V_per_m2": 6.4, "asymmetry": 0.3, "isotope": "181Ta", "quadrupole_coupling_size_MHz": 491, "highest_NQR_line_MHz": 104}, "Ni1": {"Vzz_1e21_V_per_m2": -0.65, "asymmetry": 0.41, "Vzz_axis": "along its bonds to Ni and Rh", "isotope": "61Ni", "quadrupole_coupling_size_MHz": 2.54, "highest_NQR_line_MHz": 1.31}, "Ni2": {"Vzz_1e21_V_per_m2": 1.1, "asymmetry": 0.98, "isotope": "61Ni", "quadrupole_coupling_size_MHz": 4.31, "highest_NQR_line_MHz": 2.47}, "Ni3": {"Vzz_1e21_V_per_m2": 1.5, "asymmetry": 0.88, "Vzz_axis": "at 89° to its shortest bond (to Rh)", "isotope": "61Ni", "quadrupole_coupling_size_MHz": 5.87, "highest_NQR_line_MHz": 3.3}, "Ni4": {"Vzz_1e21_V_per_m2": -1.93, "asymmetry": 0.35, "Vzz_axis": "at 70° to its shortest bond (to Ni)", "isotope": "61Ni", "quadrupole_coupling_size_MHz": 7.56, "highest_NQR_line_MHz": 3.86}, "Rh1": {"Vzz_1e21_V_per_m2": 2.27, "asymmetry": 0.91}, "Rh2": {"Vzz_1e21_V_per_m2": -2.16, "asymmetry": 0.88}, "Rh3": {"Vzz_1e21_V_per_m2": 1.19, "asymmetry": 0.99}}}, "structure": {"cell": {"a": 4.54, "b": 6.847, "c": 6.861, "alpha": 95.01, "beta": 108.53, "gamma": 109.02}, "sites": [["Ta", "1a", 0, 0, 0], ["Ni", "2i", 0.0629, 0.4656, 0.3322], ["Ni", "2i", 0.2721, 0.8582, 0.3317], ["Ni", "2i", 0.3272, 0.3335, 0.6661], ["Ni", "2i", 0.3989, 0.8019, 0.0028], ["Rh", "2i", 0.1411, 0.9377, 0.6673], ["Rh", "2i", 0.1981, 0.4026, 0.9965], ["Rh", "2i", 0.4759, 0.2733, 0.339]], "relaxed_in": "r²SCAN", "starting_structure": "a calculated one from the Alexandria database"}, "ground_state": {"method": "r²SCAN", "program": "our DFT code", "energy_above_hull_meV_per_atom": 89, "magnetic_order": "ferromagnetic"}, "notes_on_the_results": {"notes": ["By Löwdin's projections, Ni2's d orbitals hold 8.75 electrons, and dxy + dx²−y² − (dxz + dyz)/2 − dz² is +0.04, with z along the axis of Vzz; Ni3's d orbitals hold 8.74 electrons, and dxy + dx²−y² − (dxz + dyz)/2 − dz² is −0.02, with z along the axis of Vzz; Ni4's d orbitals hold 8.77 electrons, and dxy + dx²−y² − (dxz + dyz)/2 − dz² is −0.06, with z along the axis of Vzz. These counts move charge from anions to cations, so they compare only between sites with like neighbours, and to about 0.03 electron. A positive imbalance makes Vzz more positive, but uneven p orbitals, which aren't counted, often outweigh it.", "At Ta, Rh1, Rh2 and Rh3, a coarser mesh of k-points may change the gradient by up to a quarter, or by 0.04 × 10²¹ V/m² where it is small.", "Where the asymmetry is near 1, Vzz's sign and axis say little."]}, "run_times": {"this_property": ["Our DFT code, r²SCAN single point with electric field gradients, 2 runs (15 atoms, spin-polarised): 4.0 min (539 k-points) and 13 min (1,056 k-points) on 16 vCPUs (Intel Xeon).", "Our DFT code, r²SCAN single point (15 atoms, 528 k-points, spin-polarised): 4.8 min on 16 vCPUs (Intel Xeon).", "Together these used 5.9 vCPU-hours."]}}